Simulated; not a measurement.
{"material": "amorphous SiO₂", "defect": "interstitial Mg", "method": "These results are calculated by density functional theory, in the hybrid HSE06 unless a key names another functional. The film is modelled by 6 periodic cells, with no surface, which were chosen from 12 for a low energy, a wide gap and few dangling bonds. First the learned potential PET-MAD-S 1.6 quenched them from the melt at about 80 K/ps, with springs to keep hot anions from pairing. r²SCAN then aged each by keeping whichever of over 100 local disturbances lowered it, and r²SCAN+rVV10 relaxed it to zero stress. Plain r²SCAN then relaxed its atoms once more. Each site is a random hollow of a cell. The film only relaxes about the defect, and isn't melted or annealed with it, so an impurity that was there during growth may be bonded otherwise. The search can move the defect by a bond or more, and to another place at each charge. Our plane-wave PAW DFT code relaxed each charge at fixed volume and spin, first in r²SCAN (500 eV) from distorted starts and from the neighbouring charges' structures, and then in HSE06 (450 eV) from the best of those, at the k-point (¼, ¼, ¼), with Γ too for the band edges. Spin–orbit coupling and zero-point motion are left out. Charged cells have Kumagai and Oba's correction, and vertical levels that of Gake et al., both in our own code, with the film's dielectric constants from perturbation theory in r²SCAN, at Γ in one to three of its cells.", "known_error": "In our tests, mostly on vacancies, H and main-group guests in oxides and nitrides, a site's thermodynamic level in HSE06 moved by 0.05 eV in VASP at the same structures (root mean square), by 0.2 in a cell four times as large, and by 0.2 with 60% more starts, which moved a mean of six sites by 0.1. Most hardly moved, and a few by 1 eV or more. Those starts moved HSE06's vertical levels by 0.4 eV, and formation energies in both HSE06 and r²SCAN by 0.2, apart from two sites in Si₃N₄. Where we compared them, HSE06's gaps of such cells lay from about 1.5 eV under measured ones (SiO₂ and AlN) to about 1 over (Nb₂O₅), so whether a level near an edge is in a real film's gap isn't settled.", "check_against_measurements": "In HSE06, eleven vertical levels in amorphous oxides were 0.9 eV from measured absorption, photoemission and detrapping energies (root mean square), which misses our bar of 0.6, though an absorption also has the attraction that these leave out. The error in a change was 1.2 eV, against 2.1 for predicting none. HSE06's thermodynamic levels in two silicate glasses failed against redox potentials in melts: under 80% of pairs were in order, and changes were worse than predicting none. A melt compensates each charge and these cells don't, and the errors follow the defect's charge, by about 1 eV for each unit.", "warnings": ["Some of these results are doubtful; see the notes after them."], "definitions": "A level is the Fermi level at which two relaxed charges are equal in energy, whatever barrier lies between them. A vertical level keeps the atoms of its first charge, and has no attraction between electron and hole. Each method's edges are its own highest filled and lowest empty levels of the same cell with nothing added. They can be tail states, and they and the film's own traps can lie on the miscoordinated atoms that a fast quench leaves. U is the level at which a charge gains an electron less that at which it loses one. It is given only at sites where every carrier is on or beside the defect, and the spin on the Mg changes in both steps with no bond between anions made or broken, so its mean needn't be the difference of the mean levels. A carrier counts as spread if under about half of it lies in a sphere of 15 atoms' volume. So small a cell can't hold a shallow, hydrogen-like state. A state with no unpaired electron is spin-restricted. Each method has its own state of each charge, which is the lowest that it found, except that one with a spread carrier has to be 0.7 eV lower to count, and one with a carrier trapped elsewhere 0.5 eV. Charges that weren't tried can be lower, as the film itself can trap further carriers. A bond is any contact within 0.45 Å of the covalent radii's sum that no third atom bridges at over 80°. Formation energies have the Fermi level at the method's own valence edge, and exchange atoms with hcp Mg. They leave out what the glass itself gained, where undoing the defect shows a gain. If the Mg held all the change, its formal valence would be the charge. An atom's spin or share is that in its Voronoi cell.", "charges_tried": ["+2", "+1", "0"], "site": "6 of 6", "place_angstrom": [7.21, 6.99, 8.51], "the_host_cells_atoms_by_number_of_bonds_in_r2scan": {"O": {"2": 72}, "Si": {"4": 36}}, "structure_before_relaxing_made_from_the_r2scan_host": {"lattice_angstrom": [[11.895, -0.315, -0.535], [-0.315, 11.763, -0.245], [-0.535, -0.245, 11.568]], "positions_angstrom": {"O1": [7.01, 2.31, 7.44], "O2": [3.79, 7.68, 5.48], "O3": [6.27, 6.72, 5.61], "O4": [5.13, 6.77, 0.76], "O5": [3.93, 9.84, 2.13], "O6": [6.2, 2.15, 0.77], "O7": [4.77, 0.91, 2.58], "O8": [8.99, 0.63, 6.83], "O9": [10.83, 5.07, 5.82], "O10": [11.4, 1.51, 8.77], "O11": [4.18, 3.23, 3.4], "O12": [0.66, 2.2, 5.0], "O13": [10.05, 10.08, 6.47], "O14": [0.04, 6.63, 8.41], "O15": [2.13, 10.5, 0.28], "O16": [8.41, 5.44, 6.81], "O17": [2.08, 1.24, 6.97], "O18": [3.14, 10.77, 6.29], "O19": [2.69, 3.73, 0.5], "O20": [10.22, 3.77, 8.01], "O21": [8.09, 3.7, -0.16], "O22": [11.34, 9.87, 0.41], "O23": [8.19, 1.07, -0.55], "O24": [7.39, 6.51, 1.95], "O25": [7.14, 1.1, 5.07], "O26": [2.71, 5.65, 10.67], "O27": [1.07, 5.8, 0.58], "O28": [11.13, 7.71, 5.82], "O29": [10.66, 0.18, 4.89], "O30": [2.34, 1.82, 2.39], "O31": [4.39, 5.68, 4.0], "O32": [10.57, 6.44, 10.13], "O33": [2.72, 7.92, 7.86], "O34": [10.15, 0.17, 10.63], "O35": [3.76, 1.35, 0.21], "O36": [8.92, 3.07, 5.81], "O37": [5.31, 3.92, 5.64], "O38": [3.78, 5.61, 7.1], "O39": [8.96, 4.37, 2.26], "O40": [5.44, 11.28, 0.52], "O41": [9.53, -0.34, 1.28], "O42": [0.64, 4.11, 9.96], "O43": [2.88, 8.02, 0.55], "O44": [6.59, 4.36, 3.34], "O45": [10.07, 8.13, 8.19], "O46": [5.7, 10.63, 5.77], "O47": [10.46, 4.79, 0.2], "O48": [4.04, 7.93, 10.1], "O49": [5.84, 2.22, 9.77], "O50": [2.49, 10.02, 9.41], "O51": [0.55, 3.34, 7.46], "O52": [8.44, 6.0, 4.28], "O53": [2.68, 3.6, 5.96], "O54": [6.37, 9.0, 1.28], "O55": [4.45, 3.1, 7.88], "O56": [3.46, 1.0, 4.77], "O57": [0.42, 8.62, 10.13], "O58": [10.0, 2.28, 0.91], "O59": [5.52, 7.82, 3.32], "O60": [1.1, 1.72, 0.12], "O61": [11.25, 7.17, 1.14], "O62": [8.12, 10.59, 4.76], "O63": [6.15, 10.86, 3.13], "O64": [8.51, 7.96, 6.07], "O65": [1.36, 9.08, 2.39], "O66": [5.13, 0.51, 7.88], "O67": [4.7, 9.65, 8.07], "O68": [0.16, 11.23, 9.79], "O69": [-0.16, 0.5, 3.05], "O70": [0.94, 11.39, 4.85], "O71": [10.65, 9.41, 2.6], "O72": [1.41, 6.48, 6.14], "Si73": [6.69, 2.12, 11.11], "Si74": [2.58, 0.16, 5.86], "Si75": [11.22, 7.31, 8.96], "Si76": [-0.22, 8.99, 2.05], "Si77": [2.59, 9.38, 1.37], "Si78": [11.45, 6.03, 0.0], "Si79": [4.05, 4.07, 6.67], "Si80": [5.48, 10.26, 1.8], "Si81": [9.93, 8.48, 6.62], "Si82": [5.12, 0.99, 1.01], "Si83": [1.14, 10.05, 10.3], "Si84": [6.65, 11.24, 4.6], "Si85": [9.39, 3.79, 0.82], "Si86": [8.01, 1.81, 6.27], "Si87": [10.57, 10.74, 1.59], "Si88": [7.88, 6.53, 5.71], "Si89": [9.61, 0.86, 0.18], "Si90": [4.62, 10.83, 6.95], "Si91": [1.51, 4.69, 11.2], "Si92": [9.32, 11.23, 5.64], "Si93": [5.01, 7.03, 4.63], "Si94": [6.11, 7.49, 1.82], "Si95": [2.91, 6.91, 6.63], "Si96": [7.85, 5.31, 2.94], "Si97": [2.47, 2.16, 0.8], "Si98": [-0.25, 3.35, 8.85], "Si99": [0.13, 0.71, 4.62], "Si100": [1.46, 2.62, 6.36], "Si101": [9.59, 4.33, 6.61], "Si102": [5.17, 4.27, 4.07], "Si103": [5.61, 2.02, 8.21], "Si104": [-0.3, 0.79, 10.53], "Si105": [3.52, 8.88, 8.88], "Si106": [3.64, 1.73, 3.36], "Si107": [3.45, 6.96, 11.27], "Si108": [-0.07, 6.61, 6.78], "Mg109": [7.21, 6.99, 8.51]}}, "gap_in_hse06_ev": 7.48, "gap_in_r2scan_ev": 6.37, "levels": [{"charges": "+2/+1", "above_valence_edge_in_hse06_ev": 4.12, "below_conduction_edge_in_hse06_ev": 3.36, "above_valence_edge_in_r2scan_ev": 3.25}, {"charges": "+1/0", "above_valence_edge_in_hse06_ev": 4.78, "below_conduction_edge_in_hse06_ev": 2.7, "above_valence_edge_in_r2scan_ev": 4.13}], "vertical_levels": [{"from_charge": "+2", "to_charge": "+1", "above_valence_edge_in_hse06_ev": 5.48, "below_conduction_edge_in_hse06_ev": 2.01}, {"from_charge": "+1", "to_charge": "+2", "above_valence_edge_in_hse06_ev": 2.11, "below_conduction_edge_in_hse06_ev": 5.37}, {"from_charge": "+1", "to_charge": "0", "above_valence_edge_in_hse06_ev": 6.35, "below_conduction_edge_in_hse06_ev": 1.13}, {"from_charge": "0", "to_charge": "+1", "above_valence_edge_in_hse06_ev": 3.39, "below_conduction_edge_in_hse06_ev": 4.09}], "u_by_charge_in_hse06_ev": {"+1": 0.66}, "states_in_hse06": [{"charge": "+2", "unpaired_electrons": 0, "lowest_of_the_charges_tried_at_fermi_levels": "below 4.12 eV", "formation_energy_in_r2scan_ev": -5.69, "correction_included_in_hse06_ev": 1.98, "bonds_of_the_added_Mg": "O at 2.02, O at 2.09, O at 2.12, O at 2.13 Å", "unpaired_electrons_tried_in_either_method": [0], "starts": {"HSE06": 1, "r²SCAN": 7}, "largest_force_ev_per_angstrom": 0.019, "relaxed_positions_of_atoms_that_moved_over_0.15_angstrom": {"O5": [3.91, 10.03, 2.03], "O6": [6.64, 2.27, 0.73], "O7": [5.08, 1.3, 2.64], "O11": [3.87, 3.37, 3.38], "O13": [9.96, 10.0, 6.56], "O21": [8.43, 3.73, -0.57], "O23": [8.42, 1.1, -0.78], "O29": [10.74, 0.12, 5.03], "O30": [2.5, 1.63, 2.19], "O32": [10.46, 6.22, 10.07], "O34": [10.41, 0.25, 10.9], "O35": [4.17, 1.56, 0.18], "O39": [8.78, 4.41, 2.11], "O40": [5.67, 11.46, 0.63], "O44": [6.39, 4.37, 3.2], "O45": [9.94, 7.97, 8.19], "O50": [2.35, 9.92, 9.39], "O51": [0.42, 3.26, 7.43], "O52": [8.34, 5.75, 4.33], "O57": [0.25, 8.53, 10.25], "O60": [1.54, 1.62, -0.25], "O68": [0.0, 11.09, 9.69], "Si73": [6.89, 2.12, 10.91], "Si82": [5.46, 1.21, 1.08], "Si96": [7.69, 5.29, 2.93], "Si97": [2.73, 2.14, 0.66], "Si102": [4.98, 4.33, 3.99], "Mg109": [9.2, 4.59, 9.73]}}, {"charge": "+1", "unpaired_electrons": 1, "carriers": "on or beside the defect", "lowest_of_the_charges_tried_at_fermi_levels": "above 4.12 eV and below 4.78 eV", "formation_energy_in_r2scan_ev": -2.44, "correction_included_in_hse06_ev": 0.58, "bonds_of_the_added_Mg": "O at 2.24, O at 2.27, O at 2.29 Å", "atoms_with_most_spin": [{"atom": "Mg109", "spin": 0.76}], "unpaired_electrons_tried_in_either_method": [1], "starts": {"HSE06": 2, "r²SCAN": 17}, "largest_force_ev_per_angstrom": 0.011, "relaxed_positions_of_atoms_that_moved_over_0.15_angstrom": {"O13": [9.96, 10.06, 6.61], "O16": [8.47, 5.52, 6.93], "O27": [1.05, 5.85, 0.43], "O29": [10.74, 0.11, 5.01], "O32": [10.45, 6.38, 10.03], "O45": [9.93, 7.92, 8.17], "O52": [8.44, 5.85, 4.34], "Mg109": [8.43, 6.49, 9.0]}}, {"charge": "0", "unpaired_electrons": 0, "carriers": "on or beside the defect", "lowest_of_the_charges_tried_at_fermi_levels": "above 4.78 eV", "formation_energy_in_r2scan_ev": 1.7, "bonds_of_the_added_Mg": "none", "other_minima": [{"uncorrected_energy_over_this_in_hse06_ev": 0.33, "unpaired_electrons": 0}], "unpaired_electrons_tried_in_either_method": [0, 2], "starts": {"HSE06": 2, "r²SCAN": 25}, "largest_force_ev_per_angstrom": 0.003, "relaxed_positions_of_atoms_that_moved_over_0.15_angstrom": {"Mg109": [7.21, 6.97, 9.71]}}], "notes_on_the_results": {"warnings": ["HSE06 often shares a hole between two O in silica, as at five of our six sites of Al there, where spin resonance finds it on one."]}}